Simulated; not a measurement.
{"material": "HfO2 with Gd on 6.25% of the cation sites and compensating vacancies on 1.56% of the O sites, as a (001) film at -2% biaxial strain", "series": ["Fluorite oxides with 2 Gd on cation sites and 1 anion vacancy, in a cell of 32 formula units, as a (001) film at -2% strain: the host changes", "HfO2 with 2 X on cation sites and 1 anion vacancy, in a cell of 32 formula units, as a (001) film at -2% strain: the element X changes", "HfO2 with 2 Gd on cation sites and 1 anion vacancy, in a cell of 32 formula units, as a (001) film: the strain changes", "HfO2 with 2n Gd on cation sites and n anion vacancies, in a cell of 32 formula units, as a (001) film at -2% strain: the number n changes"], "method": "Plane-wave PAW DFT in our DFT code, with static nuclei, in a neutral periodic cell of 32 formula units, Hf30Gd2O63. Structures were searched with the learned potential PET-MAD, which also proposed the steps, and relaxed on r²SCAN+rVV10's forces at the k-point (¼, ¼, ¼). Values in r²SCAN, PBEsol and LDA are each relaxed again in that functional, on its own lattice, and HSE06's are single points on the r²SCAN+rVV10 structures. Energies, gaps and charges are taken on four k-points that include Γ, after a search for lower electronic states, which also tries spin in the main method, and in the others if the gap is narrow. A gap is between the last filled and the first empty level there, a defect's included. The smooth cutoff is centred at 570 eV, or 510 eV in HSE06. The film is a bulk cell with no surfaces, whose plane is held at this strain from the same composition's stress-free polar phase (positive is tensile). It can stretch and shear out of that plane. The polar phase's long axis is a, its polar and spacer layers alternate along b, and its polar axis is c. Space groups are those of the pure oxides. The starting state was tested for a plateau by relaxing its atoms further, towards 0.001 eV/Å, and then its cell if they moved, and any fall of over 0.5 meV per formula unit was kept. The reversed states and any minimum on a route weren't tested so. The cations are in one fixed quasi-random arrangement. The 4f shell of Gd is held in the core. Coordinations are Hoppe's effective ones, with their weighted bond lengths. The dopants' and vacancies' sites aren't searched again in the reversed state, so it can differ in energy. Uniform reversal is a climbing elastic band on which the rows of anions along c are held in step, as is the ions' net shift along a and b. The atoms are otherwise free. A barrier is its top over the starting state. That top wasn't tested for a second unstable direction, so a lower way may lie beside it. The polarisation is half the charge that a reversal moves along c, by Berry phases. Those phases, and the images' and the reversed state's energies, are at (¼, ¼, ¼). The steepest slope is the field along c at which the band's own path would run downhill throughout. Nothing is relaxed in a field, so it only estimates the intrinsic coercive field. Real films switch by nuclei and moving walls, at lower fields. The free path holds no atoms, and its barrier depends on the cell's size. It was searched with PET-MAD, on which its way between the saddles rests. The other methods have only the saddle that is highest in the main one.", "known_errors": ["The checks against measurements give mean differences, for r²SCAN+rVV10 unless another method is named. Our marks were set beforehand. A value's is in brackets, and changes between compositions or stresses have to be within 50% of their size, with 80% going the right way.", "The polarisation by the tetragonal route, against spontaneous ones inferred from Y-doped HfO2 films: 12% off on 3 values (mark 20%). This met our marks.", "That polarisation, against √3 times the remanent one of (111) HfO2 films with Ce, Y or Zr: 2.1 times as large on 5 values (mark 20%); the changes are 46% off; 2 of 2 go the right way. This missed our marks. A remanent value counts only the part of a film that is polar and switches.", "The steepest slope of a uniform reversal's energy against its polarisation, on the route where it's least, against the coercive fields along c of (111) HfO2 films with Ce, Y or Zr: 7.7 times as large on 5 values (mark 50%). This missed our marks. Films switch by nuclei and moving walls.", "Barriers have no measured values. Other dopants weren't checked, nor the effects of vacancies or strain.", "VASP's r²SCAN+rVV10 differs by 4% on 22 barriers (of 74 meV per formula unit on average).", "In undoped crystals, on 24 barriers (of 106 meV per formula unit on average), the differences from the RPA are 5% for r²SCAN+rVV10, 7% for r²SCAN, 5% for PBEsol, 9% for LDA and 12% for HSE06.", "The free path is searched twice, the second time harder, and the lower sound one is kept. ", "Our DFT code warns that the Berry phases' mesh is coarse, but 2×2×4 k-points changed 15 polarisations by 0.3% at most.", "Another quasi-random arrangement of the dopants changed 48 uniform barriers by 11% on average, and 37 meV per formula unit at most."], "doubts": ["Some of these results are doubtful; see the notes after them."], "starting_state": {"r²SCAN+rVV10": {"a_b_c_A": [5.146, 4.936, 5.146], "angles_deg": [89.7, 90.0, 90.0], "volume_per_cation_site_A3": 32.67, "by_element": {"Gd": {"coordination": 6.4, "bond_A": 2.275, "bader_charge_e": 2.19}, "Hf": {"coordination": 6.7, "bond_A": 2.114, "bader_charge_e": 2.72}, "O": {"coordination": 3.4, "bond_A": 2.117, "bader_charge_e": -1.36}}, "mean_anion_shifts_from_fluorite_A": {"tetragonal_along_a": 0.333, "polar_along_c": 0.286, "antipolar_along_c": 0.287}, "mean_stress_in_the_plane_GPa": -9.9}, "gap_eV": {"r²SCAN+rVV10": 3.79, "HSE06": 4.89}}, "uniform_reversal": {"by the tetragonal structure": {"motion": "The threefold oxygens go back through their fluorite sites, and the same layers end polar.", "barrier_meV_per_formula_unit": {"r²SCAN+rVV10": 65.1, "r²SCAN": 64.9, "PBEsol": 58.1, "LDA": 53.9, "HSE06": 57.8}, "polarisation_uC_per_cm2": {"r²SCAN+rVV10": 54.4, "r²SCAN": 53.0, "PBEsol": 54.6, "LDA": 56.0}, "steepest_slope_as_a_field_there_and_back_MV_per_cm": {"r²SCAN+rVV10": [16.3, 10.1], "r²SCAN": [16.3, 10.1], "PBEsol": [15.4, 9.3], "LDA": [14.4, 8.6]}, "reversed_state's_energy_meV_per_formula_unit": {"r²SCAN+rVV10": 27.7, "r²SCAN": 26.7, "PBEsol": 24.1, "LDA": 24.7}, "r²SCAN+rVV10": {"tetragonal_minimum": "yes", "anions'_mean_travel_against_the_cations_A": 0.558, "effective_charge_of_an_anion_over_that_travel_e": -2.02, "images": {"charge_switched_uC_per_cm2": [0.0, 6.7, 13.9, 22.0, 31.5, 44.7, 55.8, 67.6, 80.1, 87.6, 95.5, 102.6, 108.8], "energy_meV_per_formula_unit": [0.0, 10.4, 33.7, 55.2, 63.3, 55.5, 48.9, 56.8, 64.8, 61.3, 48.6, 34.3, 27.7], "largest_force_left_eV_per_A": 0.08}}, "top": {"r²SCAN+rVV10": {"a_b_c_A": [5.146, 4.936, 5.144], "angles_deg": [91.3, 89.7, 90.0], "volume_per_cation_site_A3": 32.65, "by_element": {"Gd": {"coordination": 7.1, "bond_A": 2.29, "bader_charge_e": 2.2}, "Hf": {"coordination": 6.6, "bond_A": 2.116, "bader_charge_e": 2.73}, "O": {"coordination": 3.4, "bond_A": 2.124, "bader_charge_e": -1.37}}, "mean_anion_shifts_from_fluorite_A": {"tetragonal_along_a": 0.259, "polar_along_c": -0.118, "antipolar_along_c": -0.099}, "mean_stress_in_the_plane_GPa": -10.0}, "gap_eV": {"r²SCAN+rVV10": 4.22, "HSE06": 5.35}}}, "with the layers changing roles": {"motion": "The spacer layers turn polar as the polar ones turn into spacers. Halfway is the Pbcn structure, or the tetragonal one where the antipolar shift vanishes.", "barrier_meV_per_formula_unit": {"r²SCAN+rVV10": 72.1, "r²SCAN": 71.8, "PBEsol": 64.7, "LDA": 60.5, "HSE06": 64.2}, "polarisation_uC_per_cm2": {"r²SCAN+rVV10": 55.3, "r²SCAN": 53.7, "PBEsol": 55.3, "LDA": 56.0}, "steepest_slope_as_a_field_there_and_back_MV_per_cm": {"r²SCAN+rVV10": [15.2, 10.5], "r²SCAN": [15.2, 9.8], "PBEsol": [14.0, 9.2], "LDA": [13.7, 9.2]}, "reversed_state's_energy_meV_per_formula_unit": {"r²SCAN+rVV10": 25.4, "r²SCAN": 24.9, "PBEsol": 24.7, "LDA": 26.2}, "antipolar_shift_near_halfway_A": {"r²SCAN+rVV10": 0.01, "r²SCAN": 0.03, "PBEsol": 0.02, "LDA": 0.01}, "r²SCAN+rVV10": {"anions'_mean_travel_against_the_cations_A": 0.568, "effective_charge_of_an_anion_over_that_travel_e": -2.02, "images": {"charge_switched_uC_per_cm2": [0.0, 5.6, 11.5, 17.7, 24.6, 35.5, 56.8, 74.4, 75.0, 76.2, 85.7, 92.8, 99.2, 105.1, 110.6], "energy_meV_per_formula_unit": [0.0, 6.2, 21.7, 40.8, 56.8, 65.2, 59.6, 71.8, 71.9, 72.0, 66.4, 55.6, 42.2, 30.6, 25.4], "largest_force_left_eV_per_A": 0.08}}, "top": {"r²SCAN+rVV10": {"a_b_c_A": [5.146, 4.936, 5.138], "angles_deg": [90.1, 90.9, 90.0], "volume_per_cation_site_A3": 32.62, "by_element": {"Gd": {"coordination": 7.0, "bond_A": 2.287, "bader_charge_e": 2.19}, "Hf": {"coordination": 6.6, "bond_A": 2.116, "bader_charge_e": 2.73}, "O": {"coordination": 3.3, "bond_A": 2.123, "bader_charge_e": -1.37}}, "mean_anion_shifts_from_fluorite_A": {"tetragonal_along_a": 0.257, "polar_along_c": -0.096, "antipolar_along_c": 0.095}, "mean_stress_in_the_plane_GPa": -10.4}, "gap_eV": {"r²SCAN+rVV10": 4.16, "HSE06": 5.28}}}, "across the cation planes": {"motion": "The threefold oxygens go on through a plane of cations, by the Pbcm structure. That moves charge the opposite way to the other two routes.", "barrier_meV_per_formula_unit": {"r²SCAN+rVV10": 141.2, "r²SCAN": 152.8, "PBEsol": 139.3, "LDA": 136.7, "HSE06": 160.1}, "polarisation_uC_per_cm2": {"r²SCAN+rVV10": 66.2, "r²SCAN": 67.1, "PBEsol": 66.4, "LDA": 67.0}, "steepest_slope_as_a_field_there_and_back_MV_per_cm": {"r²SCAN+rVV10": [21.1, 20.5], "r²SCAN": [21.8, 20.8], "PBEsol": [21.3, 20.8], "LDA": [22.0, 21.9]}, "reversed_state's_energy_meV_per_formula_unit": {"r²SCAN+rVV10": 3.2, "r²SCAN": 3.3, "PBEsol": 2.8, "LDA": 2.7}, "r²SCAN+rVV10": {"anions'_mean_travel_against_the_cations_A": 0.692, "effective_charge_of_an_anion_over_that_travel_e": -1.98, "images": {"charge_switched_uC_per_cm2": [0.0, 7.8, 19.0, 33.9, 51.1, 65.6, 76.2, 95.4, 111.5, 124.3, 132.5], "energy_meV_per_formula_unit": [0.0, 10.2, 47.7, 107.8, 134.3, 130.7, 140.9, 118.9, 62.5, 14.5, 3.2], "largest_force_left_eV_per_A": 0.07}}, "top": {"r²SCAN+rVV10": {"a_b_c_A": [5.146, 4.936, 5.112], "angles_deg": [90.1, 90.1, 90.0], "volume_per_cation_site_A3": 32.46, "by_element": {"Gd": {"coordination": 6.2, "bond_A": 2.288, "bader_charge_e": 2.18}, "Hf": {"coordination": 6.4, "bond_A": 2.113, "bader_charge_e": 2.71}, "O": {"coordination": 3.2, "bond_A": 2.111, "bader_charge_e": -1.36}}, "mean_anion_shifts_from_fluorite_A": {"tetragonal_along_a": 0.383, "polar_along_c": 0.678, "antipolar_along_c": 0.669}, "mean_stress_in_the_plane_GPa": -5.0}, "gap_eV": {"r²SCAN+rVV10": 3.48, "HSE06": 4.57}}}}, "easiest_uniform_route": {"r²SCAN+rVV10": "by the tetragonal structure", "r²SCAN": "by the tetragonal structure", "PBEsol": "by the tetragonal structure", "LDA": "by the tetragonal structure", "HSE06": "by the tetragonal structure"}, "lowest_free_path_found": {"search": "PET-MAD relaxed 14 paths, towards 3 reversed states. The one that was kept, by its r²SCAN+rVV10 top, began as the route across the cation planes, taken by single rows of oxygen. It has 9 high summits in PET-MAD, of which r²SCAN+rVV10 refined 1.", "barrier_meV_per_formula_unit": {"r²SCAN+rVV10": 30.0, "r²SCAN": 29.2, "PBEsol": 27.9, "LDA": 31.1, "HSE06": 30.9}, "PET-MAD": {"deepest_well_on_the_way_under_both_polar_states_meV_per_formula_unit": 37}, "r²SCAN+rVV10": {"barrier_eV_per_cell": 0.96, "barrier_over_the_lowest_uniform_one": 0.46, "rows_of_oxygen_at_the_top": {"under a fifth of the way": 0, "on their way": 3, "over four fifths of the way": 5}}, "top": {"r²SCAN+rVV10": {"a_b_c_A": [5.146, 4.936, 5.171], "angles_deg": [92.5, 90.3, 90.0], "volume_per_cation_site_A3": 32.8, "by_element": {"Gd": {"coordination": 6.4, "bond_A": 2.273, "bader_charge_e": 2.19}, "Hf": {"coordination": 6.6, "bond_A": 2.11, "bader_charge_e": 2.72}, "O": {"coordination": 3.3, "bond_A": 2.113, "bader_charge_e": -1.36}}, "mean_anion_shifts_from_fluorite_A": {"tetragonal_along_a": 0.297, "polar_along_c": 0.867, "antipolar_along_c": 0.861}, "mean_stress_in_the_plane_GPa": -9.1}, "gap_eV": {"r²SCAN+rVV10": 4.0, "HSE06": 5.11}}}, "changes": {"from": "HfO2 with Gd on 6.25% of the cation sites and compensating vacancies on 1.56% of the O sites, as a (001) film at 0% biaxial strain", "the barrier to uniform reversal by the tetragonal structure, in meV per formula unit": {"r²SCAN+rVV10": -8.7, "r²SCAN": -8.9, "PBEsol": -9.9, "LDA": -11.4, "HSE06": -11.3, "methods_agree_on_the_sign": "yes"}, "the barrier to uniform reversal with the layers changing roles, in meV per formula unit": "Not compared, as the two cases' bands pass by different structures halfway.", "the barrier to uniform reversal across the cation planes, in meV per formula unit": {"r²SCAN+rVV10": -20.7, "r²SCAN": -20.9, "PBEsol": -23.2, "LDA": -23.7, "HSE06": -28.6, "methods_agree_on_the_sign": "yes"}, "the barrier on the lowest free path found, in meV per formula unit": {"r²SCAN+rVV10": -4.2, "r²SCAN": -4.2, "PBEsol": -3.3, "LDA": -2.7, "HSE06": -3.8, "methods_agree_on_the_sign": "yes", "note": "The other case's record lists a doubt on this."}, "the polarisation that reverses by the tetragonal structure, in μC/cm²": {"r²SCAN+rVV10": 5.4, "r²SCAN": 5.8, "PBEsol": 5.3, "LDA": 4.5, "methods_agree_on_the_sign": "yes"}, "the polarisation that reverses across the cation planes, in μC/cm²": {"r²SCAN+rVV10": -0.8, "r²SCAN": -1.2, "PBEsol": -0.6, "LDA": 0.2, "methods_agree_on_the_sign": "too close to tell"}}, "r²SCAN+rVV10_structure_at_the_top_by_the_tetragonal_structure": {"cell_A": [[10.292, 0.0, 0.0], [0.0, 9.871, 0.0], [0.055, -0.239, 10.286]], "fractional_positions": {"Gd": "0.9922 0.0037 0.0263; 0.2519 0.5041 0.2737", "Hf": "0.9907 0.0084 0.5308; 0.0176 0.2424 0.2786; 0.0077 0.2493 0.7779; 0.9942 0.5074 0.0240; 0.9921 0.5009 0.5189; 0.0118 0.7514 0.2749; 0.0048 0.7470 0.7771; 0.2565 0.0021 0.2769; 0.2541 0.9990 0.7741; 0.2395 0.2392 0.0133; 0.2398 0.2452 0.5325; 0.2492 0.5075 0.7759; 0.2459 0.7526 0.0218; 0.2379 0.7423 0.5264; 0.4945 0.0016 0.0239; 0.4886 0.0033 0.5291; 0.5147 0.2395 0.2865; 0.4991 0.2531 0.7805; 0.5141 0.5117 0.0125; 0.4939 0.5068 0.5244; 0.5123 0.7415 0.2769; 0.5024 0.7496 0.7700; 0.7638 0.0089 0.2851; 0.7522 0.0107 0.7783; 0.7316 0.2457 0.0341; 0.7368 0.2444 0.5330; 0.7632 0.5055 0.2729; 0.7603 0.5096 0.7725; 0.7407 0.7580 0.0246; 0.7428 0.7475 0.5263", "O": "0.1468 0.1237 0.1532; 0.1106 0.1107 0.3996; 0.1401 0.1128 0.6480; 0.1162 0.1259 0.8932; 0.1076 0.3669 0.1304; 0.1535 0.3578 0.3973; 0.0847 0.3602 0.6316; 0.1556 0.3675 0.8812; 0.1416 0.6220 0.1296; 0.1060 0.6216 0.3970; 0.1405 0.6100 0.6428; 0.1073 0.6193 0.8896; 0.1066 0.8658 0.1462; 0.1702 0.8609 0.3850; 0.0857 0.8606 0.6321; 0.1510 0.8657 0.8845; 0.3884 0.1635 0.1483; 0.3602 0.1342 0.4077; 0.3892 0.1290 0.6585; 0.3574 0.1189 0.9006; 0.4144 0.3857 0.3816; 0.3435 0.3793 0.6472; 0.3963 0.3691 0.9233; 0.4001 0.6218 0.1428; 0.3689 0.6451 0.4068; 0.3886 0.6296 0.6514; 0.3621 0.6241 0.8972; 0.3421 0.9014 0.1208; 0.4211 0.8995 0.3657; 0.3404 0.8849 0.6257; 0.3987 0.8788 0.8793; 0.6372 0.1085 0.1543; 0.6135 0.1092 0.4078; 0.6344 0.1207 0.6564; 0.6013 0.1325 0.9044; 0.5757 0.3636 0.1363; 0.6726 0.3515 0.3748; 0.5865 0.3639 0.6346; 0.6523 0.3795 0.8876; 0.6527 0.6152 0.1377; 0.6109 0.6048 0.3894; 0.6404 0.6168 0.6397; 0.6126 0.6307 0.8857; 0.5822 0.8545 0.1286; 0.6667 0.8538 0.3772; 0.5891 0.8654 0.6356; 0.6454 0.8842 0.8950; 0.8799 0.1500 0.1604; 0.8647 0.1429 0.4075; 0.8876 0.1432 0.6525; 0.8509 0.1477 0.8980; 0.8358 0.4009 0.1055; 0.9207 0.4034 0.3531; 0.8333 0.4025 0.6089; 0.9126 0.4038 0.8579; 0.8986 0.6350 0.1552; 0.8584 0.6376 0.4033; 0.8905 0.6406 0.6509; 0.8582 0.6372 0.9055; 0.8369 0.8874 0.1376; 0.9183 0.8989 0.3747; 0.8310 0.9042 0.6164; 0.8919 0.8869 0.8641"}}, "notes_on_the_results": {"doubts": ["In PET-MAD the free path passes through a structure 37 meV per formula unit below both polar states. The barrier that is given counts from the start, and the climb out of that structure is larger."]}, "run_times": ["tighter r²SCAN+rVV10 relaxations of the phases in our DFT code, 7 runs (95 atoms): 62 to 114 s each on 8 vCPUs (AMD EPYC, AMD EPYC 9755).", "one route's r²SCAN+rVV10 relaxations and elastic bands in our DFT code, with starts and steps from PET-MAD, 3 runs (95 atoms): 1,321 to 2,413 s each on 8 vCPUs (AMD EPYC 9755).", "a search for paths with PET-MAD, and its r²SCAN+rVV10 saddles in our DFT code, 2 runs (95 atoms): 1,979 to 2,114 s each on 16 vCPUs (Intel Xeon 6975P-C).", "r²SCAN+rVV10 single points in our DFT code, with a search for lower electronic states and Bader charges (95 atoms): 2,432 s on 8 vCPUs (AMD EPYC 9755).", "the phases, bands and saddle relaxed again in r²SCAN, in our DFT code, with steps from PET-MAD (95 atoms): 4,619 s on 8 vCPUs (Intel Xeon 6975P-C).", "tighter r²SCAN relaxations of the phases in our DFT code (95 atoms): 392 s on 8 vCPUs (AMD EPYC 9755).", "r²SCAN single points in our DFT code, with a search for lower electronic states (95 atoms): 1,283 s on 8 vCPUs (AMD EPYC 9755).", "the phases, bands and saddle relaxed again in PBEsol, in our DFT code, with steps from PET-MAD (95 atoms): 1,989 s on 8 vCPUs (AMD EPYC 9755).", "tighter PBEsol relaxations of the phases in our DFT code (95 atoms): 285 s on 8 vCPUs (AMD EPYC 9755).", "PBEsol single points in our DFT code, with a search for lower electronic states (95 atoms): 779 s on 8 vCPUs (AMD EPYC 9755).", "the phases, bands and saddle relaxed again in LDA, in our DFT code, with steps from PET-MAD (95 atoms): 2,333 s on 8 vCPUs (AMD EPYC 9755).", "tighter LDA relaxations of the phases in our DFT code (95 atoms): 235 s on 8 vCPUs (AMD EPYC 9755).", "LDA single points in our DFT code, with a search for lower electronic states (95 atoms): 785 s on 8 vCPUs (AMD EPYC 9755).", "HSE06 single points in our DFT code, with a search for lower electronic states (95 atoms): 93 s on one H100.", "r²SCAN+rVV10 single points in our DFT code, with a search for lower electronic states and Berry phases (95 atoms): 3,503 s on 8 vCPUs (AMD EPYC 9755).", "r²SCAN single points in our DFT code, with a search for lower electronic states and Berry phases (95 atoms): 3,474 s on 8 vCPUs (AMD EPYC 9755).", "PBEsol single points in our DFT code, with a search for lower electronic states and Berry phases (95 atoms): 2,076 s on 8 vCPUs (AMD EPYC 9755).", "LDA single points in our DFT code, with a search for lower electronic states and Berry phases (95 atoms): 1,486 s on 8 vCPUs (AMD EPYC 9755)."]}